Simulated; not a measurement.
{"formula": "ScCu4Zn", "space_group": "F-43m", "property": "electric field gradients and quadrupole couplings", "method": {"name": "r²SCAN", "program": "dft", "known_error": "In our tests on 74 crystals, 83 quadrupole couplings of various elements lay typically 10% from the measured ones, and within 25% four times in five, though small ones can be far off."}, "notes": ["The gradients are for atoms at rest. Vzz is the tensor's principal value of largest size. A coupling is the size of eQVzz/h, for the isotope's tabulated quadrupole moment Q (Stone, IAEA, INDC(NDS)-0833, 2021)."], "values": {"sites": {"Sc": {"Vzz_1e21_V_per_m2": 0.0}, "Cu": {"Vzz_1e21_V_per_m2": -5.94, "asymmetry": 0.0, "Vzz_axis": "along ⟨111⟩", "isotope": "63Cu", "quadrupole_coupling_size_MHz": 31.6, "highest_NQR_line_MHz": 15.8}, "Zn": {"Vzz_1e21_V_per_m2": 0.0}}}, "structure": {"cell": {"a": 6.869}, "sites": [["Sc", "4a", 0, 0, 0], ["Cu", "16e", 0.6244, 0.6244, 0.6244], ["Zn", "4c", 0.25, 0.25, 0.25]], "relaxed_in": "r²SCAN", "starting_structure": "a calculated one from the Alexandria database"}, "ground_state": {"method": "r²SCAN", "program": "dft", "energy_above_hull_meV_per_atom": 0, "magnetic_order": "none"}, "notes_on_the_results": {"notes": ["Among the atoms of Cu, Vzz lies along 4 different directions.", "By Löwdin's projections, Cu's d orbitals hold 9.76 electrons, and dxy + dx²−y² − (dxz + dyz)/2 − dz² is −0.01, with z along the axis of Vzz. These counts move charge from anions to cations, so they compare only between sites with like neighbours, and to about 0.03 electron. A positive imbalance makes Vzz more positive, but uneven p orbitals, which aren't counted, often outweigh it."]}, "run_times": {"this_property": ["r²SCAN single point with electric field gradients, 2 runs (6 atoms): 17 s (13×13×13 k-mesh) and 28 s (17×17×17 k-mesh) on 4 vCPUs (AMD EPYC).", "r²SCAN single point (6 atoms, 10×10×10 k-mesh): 14 s on 4 vCPUs (AMD EPYC).", "Together these used 3.9 vCPU-minutes."]}}